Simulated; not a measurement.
{"formula": "Rb2Pt(CN)4", "space_group": "Imma", "property": "Bader charges", "method": {"name": "r²SCAN, with Bader's analysis of the density", "program": "our DFT code", "known_error": "In our tests on over 100 crystals, our DFT code's and VASP's mean charges of an element differed by 0.01 e in the median, and by about 0.3 e at most, in perchlorates, where our DFT code's match a calculation with all the electrons."}, "notes": ["A Bader charge is not an oxidation state: in a salt it's usually smaller, and in an alloy it also counts how the atoms share the space.", "Our own script averages the atoms' charges, and gives any maximum of the density on a bond between two like atoms of a non-metal or metalloid to those atoms.", "The values leave out spin–orbit coupling.", "The remaining notes are on the crystal's structure and ground state.", "The gap in r²SCAN is typically 20 to 30% too narrow, by our tests.", "With spin–orbit coupling a gap in r²SCAN is usually too narrow, so it needn't be nearer the real one than the gap without."], "values": {"mean_charges_e": {"Rb": 0.9, "Pt": 0.63, "C": 0.85, "N": -1.46}, "mean_basin_volumes_Å3": {"Rb": 27.3, "Pt": 22.1, "C": 11.5, "N": 22.3}}, "structure": {"cell": {"a": 7.435, "b": 11.167, "c": 11.184}, "sites": [["Rb", "4a", 0, 0, 0], ["Rb", "4e", 0, 0.25, 0.7221], ["Pt", "4c", 0.25, 0.25, 0.25], ["C", "8g", 0.25, 0.0727, 0.25], ["C", "8i", 0.2373, 0.25, 0.0733], ["N", "8g", 0.25, 0.5315, 0.25], ["N", "8i", 0.2206, 0.25, 0.9699]], "relaxed_in": "r²SCAN", "starting_structure": "a measured one from the Crystallography Open Database"}, "ground_state": {"method": "r²SCAN", "program": "our DFT code", "energy_above_hull_meV_per_atom": 0, "magnetic_order": "none"}, "notes_on_the_results": {"notes": ["The basins leave out 9% of the cell, where the density is under 0.001 electrons per bohr³."]}, "run_times": {"this_property": ["Our DFT code, r²SCAN single point with Bader charges (22 atoms, 96 k-points): 15 s on 16 vCPUs (AMD EPYC)."]}}